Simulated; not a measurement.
{"formula": "CuInO2", "space_group": "R-3m", "property": "relaxed structure and ground state", "method": {"name": "revPBE+D3", "program": "dft", "in_general": "The crystal is relaxed with density functional theory in a plane-wave PAW code, using revPBE+D3, with spin. That is revPBE, a GGA functional, with the D3(BJ) correction for dispersion forces. DFT starts from a learned potential's guess (PET-MAD or PET-OMat) where that lies near the starting structure, and from the starting structure too where the guess goes far. A few collinear magnetic orders are tried wherever a moment survives, and the relaxation keeps the starting symmetry unless such an order lowers it. All this is at 0 K, for perfectly ordered crystals, without zero-point energy, spin–orbit coupling or a Hubbard U."}, "structure": {"cell": {"a": 3.312, "c": 17.537}, "sites": [["Cu", "3a", 0, 0, 0], ["In", "3b", 0, 0, 0.5], ["O", "6c", 0, 0, 0.1052]], "relaxed_in": "revPBE+D3", "starting_structure": "a measured one from the Crystallography Open Database", "before_relaxation": {"space_group": "R-3m", "cell": {"a": 3.292, "c": 17.388}, "sites": [["Cu", "3a", 0, 0, 0], ["In", "3b", 0, 0, 0.5], ["O", "6c", 0, 0, 0.1061]]}}, "values": {"volume_Å3_per_atom": 13.88, "density_g_per_cm3": 6.29, "formation_energy_eV_per_atom": -1.003, "band_gap_eV": 0.32, "least_direct_gap_eV": 0.7, "magnetic_order": "none"}, "measured": ["Measured at an unlisted temperature: a = 3.292 Å and c = 17.388 Å (Shimode et al., Journal of Solid State Chemistry 151, 16, 2000; COD 1521924). The relaxed volume is 2.1% larger. In the measured cell, the relaxed fractional coordinates put every atom within 0.02 Å of its measured place."], "notes_on_the_results": {"notes": ["Relaxed CuInO₂: space group R-3m, 4 atoms in the primitive cell, 13.88 Å³ per atom, 6.29 g/cm³", "Neighbours: Cu has 2 O at 1.84 Å (180° apart). In has 6 O at 2.20 Å [InO₆ octahedron, angles 82 to 98°]. O has 1 Cu at 1.84 Å and 3 In at 2.20 Å. The shortest Cu–Cu distance is 3.31 Å, In–In 3.31 Å and Cu–In 3.49 Å.", "Formation energy: −1.003 eV per atom, from fcc Cu (space group Fm-3m), fcc In (space group Fm-3m, not its usual form) and O₂ molecules.", "Magnetism: no moments. No lower state came from starting with parallel or opposed spins.", "Band gap (revPBE+D3): 0.32 eV, indirect, from a point near k = (0.25, 0.37, 1) to Γ. The least direct gap is 0.70 eV, at Γ. Here k is in the reciprocal axes of the conventional cell."]}, "run_times": {"this_calculation": ["revPBE+D3 single point, 5 runs: from 2 s (4 atoms, 256 k-points, light settings) to 6 s (8 atoms, 128 k-points, spin-polarised, light settings) on 4 vCPUs, summing to 21 s.", "revPBE+D3 relaxation (4 atoms, 432 k-points, 5 steps): 7 s on 4 vCPUs (Intel Xeon).", "revPBE+D3 single point with band energies, 2 runs (4 atoms, 400 k-points): 3 s (bands at 33 k-points) and 6 s (bands at 214 k-points) on 4 vCPUs (Intel Xeon).", "s-dftd3, D3 dispersion energies at several volumes (4 atoms): 1 s on 4 vCPUs (AMD EPYC).", "Together these used 2.5 vCPU-minutes."]}}